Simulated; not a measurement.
{"what": "The passage of one Pb atom through monolayer 1T-HfSe₂ with two Se vacancies, one in each face and as close as they can be.", "series": ["Metals through monolayer 1T-HfSe₂ with two Se vacancies, one in each face and as close as they can be (the metal changes)", "Pb through openings in monolayer 1T-HfSe₂ (the opening changes)", "Pb through sheets with two chalcogen vacancies, one in each face and as close as they can be (the sheet changes)"], "method": "Plane-wave PAW DFT in our DFT code, with a smooth cutoff about 450 eV, Gaussian smearing of 0.01 eV, a dipole correction and a search for lower electronic states at each minimum and top. Structures, and every value that names no other method, are from r²SCAN+rVV10 on Γ alone, at its own lattice constant. The values of HSE06+rVV10, rev-vdW-DF2, RPBE are single points at those structures, and not their own minima or saddles. HSE06's rVV10 has our DFT code's own fitted damping. RPBE has no dispersion. Each value under energies includes the change that r²SCAN+rVV10 gave on a Γ-centred 3×3 k-mesh. The periodic cell is neutral, with one guest, and the sheet free-standing, with no substrate, metal film or field. Energies are static, with no zero-point or thermal terms, and with collinear spin and no spin–orbit coupling.", "search": "The learned potential PET-MAD-S 1.6 proposed the structures: it dropped the atom on up to ten spots of each face (or of one, where they're alike) and put it at 16 random places in the sheet, all within 3.5 Å of the defect's middle, and relaxed 6 ways through, of which 2 had their minima relaxed in DFT. The minima and tops given here were then relaxed in r²SCAN+rVV10, with every atom free and the cell fixed, the tops by a climbing elastic band. The atom was also dropped into the widest channel in r²SCAN+rVV10 itself. The path is the lowest over all those hops, which may be joined through copies by symmetry. Hops that looked far lower than the highest weren't climbed. No path was tried on which the atom stays behind in place of one of the sheet's, so a lower route may exist. The landings and the path were chosen on the coarser k-mesh. In choosing the deepest minimum, one more within 0.15 eV of the lowest was also compared on the finer one.", "lab_check": "The barriers are unchecked, as we found no measured one for a metal's passage through a known opening. Against related measurements, mostly on supported sheets or bulk crystals, r²SCAN+rVV10 missed two of our marks. Taking a top under the free atom's energy plus 0.3 eV as passable, it gave 4 of 5 reported outcomes (3 of them inferred with DFT's help), but not the only one that was blocked, Au at bilayer silica. For K on graphene it gave a binding 46% (0.46 eV) stronger, and a height just over 7% lower, than those on graphite, against marks of 25% and 7%. It met our marks on 6 bond lengths in graphene's holes (1.2% off on average; 4 are EXAFS fits of N-doped carbon powders) and on adatoms' sites and magnetism (5 of 6 right, but not Co's site).", "known_errors": "The search can miss a lower path or minimum. A second one, with other random starts and twice the effort, moved 5 of 58 random cases' barriers by over 0.1 eV: one down by 0.4 eV (53%), and four up by 8 to 14%. Another learned potential led DFT to a barrier over 0.1 eV lower in 2 of 27 (by 4 to 5%), and to such a deeper minimum in 1 of 28 (by 7% of its binding). Cells about twice as large moved 10 barriers by 0.05 eV on average (1.5% of their mean, but 45% of the smallest), and their binding energies by up to 7%, though the cases that depend most on the k-mesh weren't among them. In 4 cases VASP, on the same structures, differed by up to 0.02 eV in the barrier (at most 8%) and up to 0.13 eV in the binding energy (29% of that one).", "definitions": "A minimum counts if the guest has pulled none of the sheet's atoms from its place and lies within 4.3 Å of the defect's axis, or else only where no other was found. A landing is the lowest such one that an atom dropped from that side relaxed into, which can lie within the sheet, or at which the proposed paths stopped at over 2.1 Å from the middle on that side, if the way from there has the same top. A barrier is the path's top over that landing, so it leaves out the energy to get away again afterwards. The binding energy is the free atom's and the empty sheet's, less that of the deepest minimum that counts, which needn't lie on the path. A height is over the sheet's middle plane, as that lies about the atom. The solid metal is fcc Pb.", "doubts": ["Some of these results are doubtful; see the notes after them."], "empty_sheet": {"cell": "Hf16Se30", "unstrained_lattice_constant_A": 3.755, "faces_are_alike": true, "widest_straight_channel_radius_to_the_nuclei_A": 2.28, "cell_moment_muB": {"r²SCAN+rVV10": 2.0, "HSE06+rVV10": 2.0, "rev-vdW-DF2": 2.0, "RPBE": 2.0}, "about_the_moments": "On the finer k-mesh r²SCAN+rVV10 gives the cell 1.78 μB, so these moments, and the splitting of any levels, come partly from the coarser one.", "highest_filled_and_lowest_empty_level_from_the_upper_vacuum_eV": {"r²SCAN+rVV10": [-4.89, -4.8], "HSE06+rVV10": [-4.94, -4.68]}, "about": "This is the lowest form that was found from starts near the plain cut. One whose atoms have hopped to other sites could be lower.", "largest_move_as_the_opening_relaxed_A": 0.4}, "free_atom_moment_muB": {"r²SCAN+rVV10": 2.0, "HSE06+rVV10": 2.0, "rev-vdW-DF2": 2.0, "RPBE": 2.0}, "outcome": "In r²SCAN+rVV10 the opening holds the atom 1.0 eV more tightly than the perfect sheet does, so getting away costs more than passing.", "energies": {"barrier_from_above_eV": {"r²SCAN+rVV10": 0.39, "HSE06+rVV10": 0.16, "rev-vdW-DF2": 0.61, "RPBE": 0.92}, "binding_energy_eV": {"r²SCAN+rVV10": 2.83, "HSE06+rVV10": 2.96, "rev-vdW-DF2": 2.92, "RPBE": 2.21}, "top_over_the_free_atom_eV": {"r²SCAN+rVV10": -2.44, "HSE06+rVV10": -2.79, "rev-vdW-DF2": -2.31, "RPBE": -1.29}, "deepest_minimum_over_the_solid_metal_eV": {"r²SCAN+rVV10": 0.27}, "top_over_the_solid_metal_eV": {"r²SCAN+rVV10": 0.67}, "deepest_minimum_over_an_adatom_on_the_perfect_sheet_eV": {"r²SCAN+rVV10": -0.98, "HSE06+rVV10": -1.05, "rev-vdW-DF2": -0.74, "RPBE": -0.67}, "top_over_an_adatom_on_the_perfect_sheet_eV": {"r²SCAN+rVV10": -0.58, "HSE06+rVV10": -0.89, "rev-vdW-DF2": -0.13, "RPBE": 0.25}}, "agreement": {"barrier_from_above": "The 4 functionals span 0.76 eV (195% of r²SCAN+rVV10's value), and agree on the sign.", "binding_energy": "The 4 functionals span 0.75 eV (27% of r²SCAN+rVV10's value), and agree on the sign.", "top_over_the_free_atom": "The 4 functionals span 1.50 eV (61% of r²SCAN+rVV10's value), and agree on the sign."}, "landing_from_above": {"height_A": 2.32, "nearest_neighbours_A": {"Hf": [3.19, 3.19]}, "guest_hirshfeld_moment_muB": 0.41, "guest_bader_charge_e": -0.02, "largest_move_of_a_sheet_atom_A": 0.17, "cell_moment_muB": {"r²SCAN+rVV10": 2.0, "HSE06+rVV10": 2.0, "rev-vdW-DF2": 2.0, "RPBE": 2.0}, "about_the_moments": "On the finer k-mesh r²SCAN+rVV10 gives the cell 0.67 μB, so these moments, and the splitting of any levels, come partly from the coarser one.", "highest_filled_and_lowest_empty_level_from_the_upper_vacuum_eV": {"r²SCAN+rVV10": [-4.81, -4.68], "HSE06+rVV10": [-4.86, -4.56]}}, "top_of_the_path": {"height_A": 0.0, "nearest_neighbours_A": {"Hf": [2.7, 2.7, 3.35, 3.35]}, "guest_hirshfeld_moment_muB": 0.0, "guest_bader_charge_e": -0.58, "largest_move_of_a_sheet_atom_A": 0.64, "cell_moment_muB": {"r²SCAN+rVV10": 2.0, "HSE06+rVV10": 2.0, "rev-vdW-DF2": 2.0, "RPBE": 2.0}, "about_the_moments": "On the finer k-mesh r²SCAN+rVV10 gives the cell 1.11 μB, so these moments, and the splitting of any levels, come partly from the coarser one.", "highest_filled_and_lowest_empty_level_from_the_upper_vacuum_eV": {"r²SCAN+rVV10": [-5.1, -4.9], "HSE06+rVV10": [-5.16, -4.79]}, "energy_of_bending_the_sheet_alone_eV": 1.2}, "path": {"about": "From above to below, in r²SCAN+rVV10, without the finer mesh. Energies count from the landing from above, and the images' include the smearing's entropy.", "steps": [{"minimum_eV": 0.0, "height_A": 2.32, "nearest_neighbours_A": {"Hf": [3.19, 3.19]}}, {"hop": "climbed", "top_eV": 0.47, "images_height_A": [2.32, 1.98, 1.24, 0.7, 0.0, -0.79, -1.24, -1.98, -2.32], "images_eV": [0.0, 0.21, 0.25, 0.37, 0.47, 0.35, 0.26, 0.19, 0.0], "images_cell_moment_muB": [2.0, 2.0, 0.0, 2.0, 2.0, 2.0, 0.0, 0.0, 2.0]}, {"minimum_eV": 0.0, "height_A": -2.32, "nearest_neighbours_A": {"Hf": [3.19, 3.19]}}], "crosses_this_far_from_the_axis_A": 0.0}, "structures": {"about": "Cartesian positions in Å, from r²SCAN+rVV10, of the guest and of 24 of the sheet's atoms about its way.", "cell": [[15.019, 0.0, 0.0], [-7.51, 13.007, 0.0], [0.0, 0.0, 17.0]], "empty": ["Hf -1.10 1.91 0.00", "Hf -2.87 4.96 0.00", "Se -0.92 3.84 1.60", "Se -2.86 2.72 -1.60", "Hf 2.87 -4.96 0.00", "Hf 1.10 -1.91 0.00", "Se 2.86 -2.72 1.60", "Se 0.92 -3.84 -1.60", "Hf 3.10 1.79 -0.24", "Se 4.64 0.57 1.47", "Se 2.68 -0.51 -1.49", "Hf 0.95 4.90 -0.06", "Se 2.81 3.73 1.47", "Se 0.90 2.58 -1.49", "Hf 4.72 -1.63 -0.06", "Se 4.85 2.80 -1.69", "Se -4.85 -2.80 1.69", "Hf -4.72 1.63 0.06", "Se -2.68 0.51 1.49", "Se -4.64 -0.57 -1.47", "Hf -0.95 -4.90 0.06", "Hf -3.10 -1.79 0.24", "Se -0.90 -2.58 1.49", "Se -2.81 -3.73 -1.48"], "landing_from_above": ["Pb 0.49 0.29 2.29", "Hf -0.99 1.98 0.02", "Hf -2.87 4.97 -0.03", "Se -0.91 3.91 1.60", "Se -2.87 2.71 -1.56", "Hf 2.86 -4.97 -0.02", "Hf 1.22 -1.85 0.03", "Se 2.93 -2.74 1.61", "Se 0.92 -3.84 -1.56", "Hf 2.95 1.70 -0.23", "Se 4.57 0.54 1.49", "Se 2.75 -0.56 -1.59", "Hf 0.95 4.95 -0.09", "Se 2.75 3.69 1.49", "Se 0.89 2.66 -1.60", "Hf 4.76 -1.65 -0.09", "Se 4.78 2.76 -1.62", "Se -4.85 -2.80 1.71", "Hf -4.70 1.65 0.06", "Se -2.64 0.50 1.49", "Se -4.63 -0.56 -1.46", "Hf -0.92 -4.89 0.06", "Hf -3.12 -1.80 0.23", "Se -0.89 -2.55 1.49", "Se -2.80 -3.73 -1.46"], "top_of_the_path": ["Pb 0.00 0.00 0.00", "Hf -1.21 2.37 -0.43", "Hf -2.92 5.07 -0.09", "Se -0.94 3.98 1.48", "Se -3.16 2.93 -1.91", "Hf 2.92 -5.07 0.09", "Hf 1.21 -2.37 0.43", "Se 3.16 -2.93 1.91", "Se 0.94 -3.98 -1.48", "Hf 2.88 1.70 -0.18", "Se 4.57 0.60 1.55", "Se 2.62 -0.73 -1.30", "Hf 0.97 5.01 -0.09", "Se 2.70 3.71 1.48", "Se 0.99 2.87 -1.74", "Hf 4.70 -1.66 0.13", "Se 4.71 2.70 -1.61", "Se -4.71 -2.70 1.61", "Hf -4.70 1.66 -0.13", "Se -2.62 0.73 1.30", "Se -4.57 -0.60 -1.55", "Hf -0.97 -5.01 0.09", "Hf -2.88 -1.70 0.18", "Se -0.99 -2.87 1.74", "Se -2.70 -3.71 -1.48"]}, "notes_on_the_results": {"doubts": ["The finer k-mesh moved r²SCAN+rVV10's barrier from 0.47 to 0.39 eV, so it probably depends on the cell's size too. On that mesh the guest leaves a band partly filled, which at this coverage costs an energy that a lone atom wouldn't pay."]}, "run_times": ["relaxation with r²SCAN+rVV10 in our DFT code (3 atoms): 8 s on 8 vCPUs (AMD EPYC).", "starting structures, relaxed by the learned potential PET-MAD-S 1.6 (46 atoms): 51 s on 4 vCPUs (AMD EPYC).", "r²SCAN+rVV10 relaxations in our DFT code, with searches for lower electronic states, 21 runs (46 to 47 atoms): 120 to 2,832 s each on 16 vCPUs (AMD EPYC, AMD EPYC 9755, Intel Xeon).", "a search for resting places and paths, by the learned potential PET-MAD-S 1.6 (47 atoms): 135 s on 8 vCPUs (AMD EPYC).", "r²SCAN+rVV10 climbing elastic band in our DFT code, with a search for lower electronic states at its top, 2 runs (47 atoms): 3,830 to 5,137 s each on 16 vCPUs (Intel Xeon).", "single points in our DFT code, with searches for lower electronic states, by r²SCAN+rVV10, rev-vdW-DF2, RPBE, 5 runs (1 to 47 atoms): 247 to 2,191 s each on 16 vCPUs (AMD EPYC, AMD EPYC 9755).", "HSE06+rVV10 single point in our DFT code, started from r²SCAN+rVV10's, with searches for lower electronic states, 2 runs (47 atoms): 40 to 44 s each on one H100.", "single points in our DFT code, with searches for lower electronic states, by r²SCAN+rVV10 (46 atoms): 194 s on 16 vCPUs (Intel Xeon).", "HSE06+rVV10 single point in our DFT code, started from r²SCAN+rVV10's, with searches for lower electronic states, 2 runs (1 to 46 atoms): 20 to 49 s each on one H200.", "r²SCAN+rVV10 relaxation of the solid metal in our DFT code (1 atoms): 16 s on 8 vCPUs (AMD EPYC)."]}